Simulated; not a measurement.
{"formula": "BaIrO3", "space_group": "C2/c", "property": "surface energy and work function", "of": {"face": "(0 1 0)", "termination": "half a plane of Ba2Ir2, with O at 0.16 Å beneath it as cut"}, "method": {"name": "r²SCAN on a slab", "program": "dft", "known_error": "In our r²SCAN tests on four faces of Fe and Ni, work functions were 0.25 to 1.0 eV too low, and Fe's mean surface energy matched measurement; other magnets' are untested."}, "notes": ["The slab was started in the crystal's magnetic order, and no other was tried at the face.", "The surface stress is rough: in our test on one face of a metal, it went from 0.8 to 1.9 N/m with the mesh and the thickness.", "The moments are sizes, for each element's outermost atoms, however deep those lie. Each is within a sphere whose radius is about 0.4 of its atom's shortest bond, so a change in that bond at the face changes the value by that alone.", "The cut leaves half of one plane on each side, and a face that ends in a whole plane can have very different values.", "The cut breaks 24.1 Ba–O (2.80 to 3.02 Å) and 7.2 Ir–O (2.00 Å) bonds per nm², for the two new faces together.", "The slab is bare and stoichiometric. A learned potential (PET-OMat) chose its cut and starting positions, from which r²SCAN relaxed it, with its middle held. A reconstruction may have been missed, and no other thickness was tried.", "The values leave out spin–orbit coupling.", "The remaining notes are on the crystal's structure and ground state.", "The measured crystal that matches it was made under high pressure, and may be only metastable at normal pressure.", "A real form can lie above another if it is made at high pressure or temperature. DFT can also misrank two forms, as r²SCAN puts rutile above anatase, and hcp Co above bcc.", "Without a U, r²SCAN can turn an insulating oxide or halide with moments into a metal.", "The magnetic orders were compared without spin–orbit coupling, which is strong on Ir, and can change which is lowest.", "r²SCAN can give a metal moments that are too large, or that the real one lacks, and can choose the wrong order."], "caution": "The crystal's structure or ground state is in some doubt; see the notes after the results.", "structure": {"cell": {"a": 5.76, "b": 9.903, "c": 14.415, "beta": 91.91}, "sites": [["Ba", "4e", 0, 0.0039, 0.25], ["Ba", "8f", 0.0099, 0.3335, 0.5937], ["Ir", "4a", 0, 0, 0], ["Ir", "8f", 0.0102, 0.335, 0.1546], ["O", "4e", 0, 0.4858, 0.25], ["O", "8f", 0.0465, 0.1551, 0.0872], ["O", "8f", 0.2021, 0.0888, 0.9076], ["O", "8f", 0.2197, 0.4098, 0.4428], ["O", "8f", 0.2765, 0.2367, 0.7425]], "relaxed_in": "r²SCAN", "starting_structure": "a measured one from the Crystallography Open Database", "slab": {"atoms": 90, "thickness_A": 14.9, "surface_cell": {"a": 5.76, "b": 14.42, "gamma": 91.9}}}, "values": {"surface_energy_J_per_m2": 0.81, "work_function_eV": 3.55, "tensile_surface_stress_averaged_over_directions_N_per_m": 0.1, "outer_atoms_move_out_from_slab_middle_A": {"Ir": -0.72, "Ba": -0.14}, "moment_within_spheres_of_topmost_atoms_μB": {"Ir": 0.0}, "their_moment_within_spheres_in_the_crystal_μB": {"Ir": 0.64}}, "ground_state": {"method": "r²SCAN", "program": "dft", "energy_above_hull_meV_per_atom": 36, "magnetic_order": "ferromagnetic"}, "notes_on_the_results": {"notes": ["The remaining notes are on the crystal's structure and ground state.", "The crystal lies 36 meV per atom above another structure of this formula, one from our own calculations in space group Pnma.", "Spin–orbit coupling takes the ground state's density of states at the Fermi level from 0.40 to 0.48 per eV per atom.", "Spin–orbit coupling takes the ground state's largest spin moment from 0.64 to 0.29 μB."]}, "run_times": {"this_property": ["The learned potential PET-OMat, first guess at the structure, which DFT may not use (30 atoms): 12 s on 4 vCPUs (AMD EPYC).", "The learned potential PET-OMat, screening and relaxations of candidate slabs, 4 runs: from 2.3 min (at most 96 atoms, 1 face) to 8.5 min (at most 96 atoms, 11 faces) on 16 vCPUs (AMD EPYC), summing to 17 min.", "r²SCAN relaxation in a fixed cell, 3 runs (spin-polarised, cell with vacuum): from 3.7 min (60 atoms, 28 k-points, 7 steps) to 11 min (90 atoms, 21 k-points, 6 steps) on 16 vCPUs (AMD EPYC), summing to 26 min.", "r²SCAN single point, 2 runs (90 atoms, 40 k-points, spin-polarised, cell with vacuum): 6.5 to 6.8 min each on 32 vCPUs (AMD EPYC).", "r²SCAN single point, 4 runs (spin-polarised): from 3.3 min (30 atoms, 560 k-points) to 8.1 min (60 atoms, 300 k-points) on 16 vCPUs (AMD EPYC), summing to 19 min.", "Together these used 23 vCPU-hours.", "These runs were for 3 cuts of its faces together."]}}